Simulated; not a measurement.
{"material": "ZrB₁₂ on Si(001)", "family": "metallic compounds on silicon and germanium", "design": {"semiconductor": "Si", "face": "(001)", "contact": "ZrB12"}, "name": "ZrB₁₂ on Si(001)", "semiconductor": "Si", "semiconductor_face": "(001)", "contact": "ZrB12", "contact_structure": "relaxed from COD 8100741", "contact_space_group": "Fm-3m", "spin": "none, so any magnetic order is left out", "terminating_element": null, "segregated_element": null, "method": "Periodic cells of alternating semiconductor and contact, each with two interfaces and its own orientation of the contact, which takes the strain. The learned potential PET-MAD chose each cell's endings and arrangement. Our DFT code then relaxed all but the semiconductor's middle in r²SCAN (PAW, 480 eV). A barrier joins r²SCAN's Fermi level to the bulk's HSE06 band edges through the electrostatic potential in that middle, with spin–orbit coupling in the valence edge. It and the interface energy are means of the cell's two interfaces. The interface energy is against the bulk semiconductor and the strained contact, whose strain energy is the learned potential's, at the chemical potentials given, and against the pure element for any added atoms. A relaxation has settled once its forces are under 0.12 eV/Å and the next step promises under 0.03 eV, or once they are under 0.35 eV/Å and two steps have gained under 0.03 eV.", "check_against_measurements": {"summary": "This method failed its comparison with measurements on such contacts. Against published barriers of 12 compound contacts on Si and Ge, half of them sputtered nitrides and most with one reading, it was 0.30 eV off (root mean square). The difference between two contacts was 0.36 eV off, which is worse than the 0.26 eV of predicting none, and had the right sign in only 7 of 18 pairs that differ by 0.2 eV or more. Three of the nitrides, including the worst miss, had an amorphous layer at the interface, which the calculation lacks, but it fails without them too. SiGe and interface energies are unchecked. So these values are this method's, and aren't known to be a real contact's.", "properties": {}}, "notes": ["with one cell, the barrier is that of the arrangement found, and another search could give a different one", "every interface is clean and at 0 K; the search lets the outer 3 to 4 Å of each crystal mix, which for a reactive metal can take up most or all of the contact, as that may be only 11 Å thick", "the search is short and can miss the lowest arrangement, and the barriers have no image lowering or band bending", "the k-mesh is shifted to leave out the zone's centre, so states at a band's very edge aren't sampled; a negative barrier means that the Fermi level lies in the band, and its size is rough", "VASP supplied the band edges' small steps from the k-mesh to the true extrema, and the spin–orbit shift"], "electron_barrier_eV": 0.52, "hole_barrier_eV": 0.6, "hse06_band_gap_eV": 1.12, "interface_energy_J_per_m2": 1.26, "values_are": "means over the cells", "cells_without_a_result": 0, "barrier_standard_error_eV": 0.14, "barrier_standard_error_is": "from the 0.14 eV by which such a contact's cells usually scatter", "chemical_potentials_against_the_elements_eV": {"Si": 0.0, "Zr": -1.48, "B": -0.12}, "cells": [{"contact_face": "(111)", "contact_strains_percent": [4.1, 0.1], "area_angstrom2": 74.0, "formula": "B108Si90Zr12", "electron_barrier_eV": 0.52, "hole_barrier_eV": 0.6, "interface_energy_J_per_m2": 1.26, "k_mesh": [6, 2, 1], "largest_force_eV_per_angstrom": 0.081, "relaxation_settled": true, "thickest_mixed_layer_angstrom": 0.0, "contact_atoms": 120, "contact_atoms_over_3.6_angstrom_from_the_semiconductors": 64, "structure_from_the_learned_potential": {"lattice_angstrom": [[3.846, 3.846, 0.0], [-11.539, 7.693, 0.0], [-2.374, -0.77, 38.347]], "species": ["B", "B", "B", "B", "B", "B", "B", "B", "B", "B", "B", "B", "B", "B", "B", "B", "B", "B", "B", "B", "B", "B", "B", "B", "B", "B", "B", "Zr", "Zr", "Zr", "Si", "Si", "Si", "Si", "Si", "Si", "Si", "Si", "Si", "Si", "Si", "Si", "Si", "Si", "Si", "Si", "Si", "Si", "Si", "Si", "Si", "Si", "Si", "Si", "Si", "Si", "Si", "Si", "Si", "Si", "Si", "Si", "Si", "Si", "Si", "Si", "Si", "Si", "Si", "Si", "Si", "Si", "Si", "Si", "Si", "Si", "Si", "Si", "Si", "Si", "Si", "Si", "Si", "Si", "Si", "Si", "Si", "Si", "Si", "Si", "Si", "Si", "Si", "Si", "Si", "Si", "Si", "Si", "Si", "Si", "Si", "Si", "Si", "Si", "Si", "Si", "Si", "Si", "Si", "Si", "Si", "Si", "Si", "Si", "Si", "Si", "Si", "Si", "Si", "Si", "Zr", "Zr", "Zr", "B", "B", "B", "B", "B", "B", "B", "B", "B", "B", "B", "B", "B", "B", "B", "B", "B", "B", "B", "B", "B", "B", "B", "B", "B", "B", "B", "B", "B", "B", "B", "B", "B", "B", "B", "B", "Zr", "Zr", "Zr", "B", "B", "B", "B", "B", "B", "B", "B", "B", "B", "B", "B", "B", "B", "B", "B", "B", "B", "B", "B", "B", "B", "B", "B", "B", "B", "B", "B", "B", "B", "B", "B", "B", "B", "B", "B", "Zr", "Zr", "Zr", "B", "B", "B", "B", "B", "B", "B", "B", "B"], "cartesian_positions_angstrom": [[0.274, 3.437, -14.976], [-1.779, 5.616, -14.965], [-0.135, 5.178, -14.98], [2.007, 3.031, -14.955], [-0.967, 2.186, -14.973], [-6.15, 9.841, -14.928], [-9.126, 9.077, -14.926], [-4.798, 4.79, -14.915], [-3.084, 4.327, -14.932], [-7.383, 8.622, -14.9], [-2.71, 2.635, -14.923], [-0.544, 0.454, -14.914], [-3.934, 7.863, -14.865], [-2.176, 7.392, -14.872], [-10.404, 7.735, -14.884], [-8.232, 5.667, -14.837], [-6.925, 6.92, -14.831], [-5.213, 6.539, -14.816], [-9.188, 6.497, -13.49], [-3.761, 5.177, -13.487], [0.824, 5.425, -13.455], [-2.339, 6.312, -13.432], [1.259, 3.649, -13.452], [-1.223, 1.198, -13.419], [-7.783, 7.634, -13.387], [-4.029, 6.935, -13.373], [-9.534, 8.203, -13.38], [-1.438, 3.834, -13.196], [-7.831, 10.288, -13.122], [-6.46, 5.224, -13.073], [0.571, 1.846, -12.353], [-0.531, 6.078, -12.078], [-3.982, 4.401, -11.701], [-6.976, 7.83, -11.52], [-4.598, 7.657, -11.522], [-7.649, 9.831, -10.37], [-7.619, 5.814, -10.325], [0.05, 2.515, -10.138], [-0.104, 4.973, -10.064], [-3.904, 5.926, -10.022], [-5.752, 9.717, -8.967], [-1.94, 1.876, -8.949], [-9.531, 9.684, -8.899], [-1.938, 5.71, -8.759], [-5.834, 5.735, -8.76], [-9.59, 7.745, -7.536], [-5.789, 7.76, -7.534], [2.003, 3.863, -7.487], [-2.004, 3.762, -7.473], [-1.913, 7.658, -7.43], [3.897, 3.856, -6.118], [-3.874, 7.688, -6.132], [-7.689, 7.716, -6.138], [0.006, 3.837, -6.162], [-3.861, 3.835, -6.075], [0.0, 1.923, -4.76], [-7.693, 5.77, -4.76], [-7.693, 9.616, -4.76], [0.0, 5.77, -4.76], [-3.846, 5.77, -4.76], [-5.77, 9.616, -3.4], [-1.923, 5.77, -3.4], [-5.77, 5.77, -3.4], [1.923, 1.923, -3.4], [-1.923, 1.923, -3.4], [-9.616, 7.693, -2.04], [-1.923, 7.693, -2.04], [-5.77, 7.693, -2.04], [1.923, 3.846, -2.04], [-1.923, 3.846, -2.04], [-3.846, 7.693, -0.68], [0.0, 3.846, -0.68], [-3.846, 3.846, -0.68], [-7.693, 7.693, -0.68], [3.846, 3.846, -0.68], [-7.693, 5.77, 0.68], [0.0, 5.77, 0.68], [-3.846, 5.77, 0.68], [-7.693, 9.616, 0.68], [0.0, 1.923, 0.68], [-1.923, 5.77, 2.04], [1.923, 1.923, 2.04], [-1.923, 1.923, 2.04], [-5.77, 5.77, 2.04], [-5.77, 9.616, 2.04], [-1.923, 7.693, 3.4], [1.923, 3.846, 3.4], [-1.923, 3.846, 3.4], [-5.77, 7.693, 3.4], [-9.616, 7.693, 3.4], [0.0, 3.846, 4.76], [-7.693, 7.693, 4.76], [3.846, 3.846, 4.76], [-3.846, 3.846, 4.76], [-3.846, 7.693, 4.76], [-0.051, 5.76, 6.118], [-7.678, 9.628, 6.074], [-0.005, 1.933, 6.163], [-3.85, 5.746, 6.138], [-7.665, 5.775, 6.132], [-5.78, 9.654, 7.429], [2.005, 2.008, 7.473], [-2.005, 1.904, 7.486], [-5.749, 5.702, 7.533], [-1.95, 5.718, 7.537], [-5.704, 7.729, 8.756], [-9.601, 7.754, 8.758], [-2.009, 3.776, 8.897], [1.939, 3.894, 8.948], [-1.942, 7.591, 8.967], [-7.63, 7.537, 10.021], [0.106, 0.8, 10.062], [-0.049, 3.259, 10.134], [-3.923, 7.649, 10.324], [-3.892, 3.631, 10.368], [-4.557, 5.632, 11.514], [-6.935, 5.808, 11.521], [-7.547, 9.057, 11.702], [-11.004, 7.382, 12.076], [-0.57, 3.923, 12.351], [-5.063, 8.234, 13.076], [-3.705, 3.168, 13.127], [1.442, 1.929, 13.197], [-2.0, 5.264, 13.381], [-7.502, 6.524, 13.372], [-3.756, 5.82, 13.383], [1.227, 4.562, 13.424], [-1.256, 2.116, 13.452], [3.033, 4.189, 13.456], [-9.19, 7.154, 13.437], [-7.764, 8.284, 13.488], [-2.366, 6.973, 13.484], [-6.321, 6.923, 14.815], [-4.611, 6.54, 14.832], [-3.303, 7.794, 14.843], [-1.132, 5.719, 14.889], [-5.511, 9.916, 14.874], [-7.6, 5.599, 14.868], [2.713, 3.129, 14.922], [0.547, 5.308, 14.918], [-4.155, 4.835, 14.898], [-8.451, 9.13, 14.933], [-6.734, 8.674, 14.918], [-2.412, 4.382, 14.925], [-5.388, 3.616, 14.924], [0.971, 3.578, 14.972], [-2.006, 2.735, 14.956], [0.138, 0.585, 14.983], [-0.271, 2.33, 14.977], [-9.756, 7.843, 14.969], [2.013, 3.838, 16.397], [-8.324, 6.367, 16.339], [-3.146, 5.12, 16.359], [-0.587, 1.312, 16.412], [-7.0, 7.63, 16.349], [-1.872, 6.414, 16.366], [-2.325, 1.711, 16.39], [-8.723, 8.12, 16.386], [-3.618, 6.835, 16.338], [-7.166, 10.388, 17.0], [-5.866, 5.258, 16.954], [-0.731, 3.994, 17.002], [1.703, 2.855, 17.743], [-4.766, 9.264, 17.722], [-3.458, 4.138, 17.712], [0.396, 1.586, 17.753], [-6.03, 7.944, 17.72], [-0.911, 6.706, 17.725], [-9.42, 8.811, 17.744], [-4.294, 7.543, 17.71], [-3.034, 2.403, 17.732], [2.696, 3.171, 19.191], [-7.564, 5.727, 19.162], [-2.452, 4.443, 19.161], [0.081, 0.551, 19.186], [-6.344, 6.961, 19.188], [-1.22, 5.67, 19.156], [-9.707, 7.815, 19.198], [-4.602, 6.529, 19.156], [0.533, 5.248, 19.178], [-8.413, 9.115, 19.178], [-3.306, 7.82, 19.184], [-2.016, 2.694, 19.164], [0.941, 3.592, 19.171], [-5.463, 10.005, 19.193], [-4.205, 4.872, 19.15], [-0.357, 2.298, 19.186], [-6.759, 8.712, 19.167], [-1.652, 7.417, 19.173], [-10.454, 8.55, 20.634], [-5.296, 7.272, 20.626], [-0.229, 5.988, 20.603], [-9.155, 9.829, 20.622], [-4.032, 8.592, 20.63], [-2.766, 3.409, 20.595], [0.662, 2.592, 20.618], [-5.768, 8.992, 20.64], [-4.487, 3.879, 20.606], [-8.027, 7.443, 21.392], [-2.887, 6.157, 21.348], [2.222, 4.865, 21.34], [-10.767, 7.569, 21.986], [-5.585, 6.324, 22.01], [-0.539, 5.005, 21.948], [-8.192, 10.119, 21.982], [-6.907, 5.06, 21.998], [-1.783, 3.683, 21.935], [-6.444, 9.7, 22.012], [-5.182, 4.571, 21.963], [-0.045, 3.287, 21.96]]}, "structure_relaxed_in_r2scan": {"lattice_angstrom": [[3.846, 3.846, 0.0], [-11.539, 7.693, 0.0], [-2.45, -0.822, 38.329]], "species": ["B", "B", "B", "B", "B", "B", "B", "B", "B", "B", "B", "B", "B", "B", "B", "B", "B", "B", "B", "B", "B", "B", "B", "B", "B", "B", "B", "Zr", "Zr", "Zr", "Si", "Si", "Si", "Si", "Si", "Si", "Si", "Si", "Si", "Si", "Si", "Si", "Si", "Si", "Si", "Si", "Si", "Si", "Si", "Si", "Si", "Si", "Si", "Si", "Si", "Si", "Si", "Si", "Si", "Si", "Si", "Si", "Si", "Si", "Si", "Si", "Si", "Si", "Si", "Si", "Si", "Si", "Si", "Si", "Si", "Si", "Si", "Si", "Si", "Si", "Si", "Si", "Si", "Si", "Si", "Si", "Si", "Si", "Si", "Si", "Si", "Si", "Si", "Si", "Si", "Si", "Si", "Si", "Si", "Si", "Si", "Si", "Si", "Si", "Si", "Si", "Si", "Si", "Si", "Si", "Si", "Si", "Si", "Si", "Si", "Si", "Si", "Si", "Si", "Si", "Zr", "Zr", "Zr", "B", "B", "B", "B", "B", "B", "B", "B", "B", "B", "B", "B", "B", "B", "B", "B", "B", "B", "B", "B", "B", "B", "B", "B", "B", "B", "B", "B", "B", "B", "B", "B", "B", "B", "B", "B", "Zr", "Zr", "Zr", "B", "B", "B", "B", "B", "B", "B", "B", "B", "B", "B", "B", "B", "B", "B", "B", "B", "B", "B", "B", "B", "B", "B", "B", "B", "B", "B", "B", "B", "B", "B", "B", "B", "B", "B", "B", "Zr", "Zr", "Zr", "B", "B", "B", "B", "B", "B", "B", "B", "B"], "cartesian_positions_angstrom": [[0.324, 3.475, -14.977], [-1.752, 5.644, -14.924], [-0.106, 5.21, -14.961], [2.056, 3.061, -14.952], [-0.935, 2.229, -14.983], [-6.119, 9.909, -14.871], [-9.089, 9.109, -14.898], [-4.783, 4.826, -14.874], [-3.052, 4.366, -14.906], [-7.345, 8.682, -14.848], [-2.673, 2.678, -14.898], [-0.505, 0.501, -14.934], [-3.903, 7.914, -14.836], [-2.149, 7.428, -14.826], [-10.39, 7.788, -14.892], [-8.218, 5.711, -14.807], [-6.887, 6.961, -14.821], [-5.182, 6.58, -14.788], [-9.103, 6.47, -13.391], [-3.748, 5.223, -13.458], [0.858, 5.46, -13.443], [-2.31, 6.352, -13.384], [1.318, 3.699, -13.448], [-1.202, 1.231, -13.422], [-7.774, 7.662, -13.365], [-4.003, 6.982, -13.341], [-9.505, 8.193, -13.367], [-1.361, 3.857, -13.163], [-7.824, 10.349, -13.09], [-6.472, 5.277, -13.038], [0.608, 1.855, -12.367], [-0.532, 6.145, -12.095], [-3.923, 4.434, -11.673], [-6.972, 7.803, -11.472], [-4.602, 7.694, -11.497], [-7.649, 9.818, -10.321], [-7.62, 5.825, -10.281], [0.048, 2.515, -10.135], [-0.121, 4.979, -10.076], [-3.908, 5.969, -10.0], [-5.759, 9.688, -8.93], [-1.945, 1.872, -8.962], [-9.539, 9.658, -8.879], [-1.936, 5.723, -8.757], [-5.832, 5.731, -8.739], [-9.603, 7.727, -7.514], [-5.785, 7.746, -7.503], [1.989, 3.859, -7.494], [-2.009, 3.764, -7.487], [-1.903, 7.654, -7.413], [3.88, 3.855, -6.114], [-3.866, 7.686, -6.121], [-7.696, 7.715, -6.127], [-0.003, 3.836, -6.169], [-3.852, 3.835, -6.069], [0.0, 1.923, -4.76], [-7.693, 5.77, -4.76], [-7.693, 9.616, -4.76], [0.0, 5.77, -4.76], [-3.846, 5.77, -4.76], [-5.77, 9.616, -3.4], [-1.923, 5.77, -3.4], [-5.77, 5.77, -3.4], [1.923, 1.923, -3.4], [-1.923, 1.923, -3.4], [-9.616, 7.693, -2.04], [-1.923, 7.693, -2.04], [-5.77, 7.693, -2.04], [1.923, 3.846, -2.04], [-1.923, 3.846, -2.04], [-3.846, 7.693, -0.68], [0.0, 3.846, -0.68], [-3.846, 3.846, -0.68], [-7.693, 7.693, -0.68], [3.846, 3.846, -0.68], [-7.693, 5.77, 0.68], [0.0, 5.77, 0.68], [-3.846, 5.77, 0.68], [-7.693, 9.616, 0.68], [0.0, 1.923, 0.68], [-1.923, 5.77, 2.04], [1.923, 1.923, 2.04], [-1.923, 1.923, 2.04], [-5.77, 5.77, 2.04], [-5.77, 9.616, 2.04], [-1.923, 7.693, 3.4], [1.923, 3.846, 3.4], [-1.923, 3.846, 3.4], [-5.77, 7.693, 3.4], [-9.616, 7.693, 3.4], [0.0, 3.846, 4.76], [-7.693, 7.693, 4.76], [3.846, 3.846, 4.76], [-3.846, 3.846, 4.76], [-3.846, 7.693, 4.76], [-0.032, 5.761, 6.115], [-7.686, 9.628, 6.069], [0.005, 1.935, 6.17], [-3.844, 5.747, 6.127], [-7.675, 5.777, 6.121], [-5.79, 9.654, 7.414], [2.01, 2.006, 7.488], [-1.988, 1.911, 7.493], [-5.756, 5.716, 7.502], [-1.937, 5.736, 7.513], [-5.707, 7.73, 8.738], [-9.602, 7.74, 8.756], [-2.0, 3.805, 8.878], [1.946, 3.899, 8.961], [-1.934, 7.62, 8.93], [-7.631, 7.494, 9.999], [0.123, 0.792, 10.075], [-0.046, 3.256, 10.133], [-3.92, 7.637, 10.28], [-3.89, 3.643, 10.32], [-4.567, 5.657, 11.471], [-6.938, 5.767, 11.496], [-7.618, 9.031, 11.671], [-11.005, 7.32, 12.094], [-0.607, 3.918, 12.365], [-5.063, 8.186, 13.037], [-3.717, 3.113, 13.089], [1.363, 1.916, 13.161], [-2.033, 5.275, 13.365], [-7.536, 6.48, 13.34], [-3.766, 5.796, 13.364], [1.204, 4.542, 13.422], [-1.314, 2.075, 13.446], [2.99, 4.159, 13.442], [-9.229, 7.114, 13.381], [-7.789, 8.24, 13.455], [-2.444, 6.996, 13.389], [-6.357, 6.885, 14.785], [-4.652, 6.502, 14.818], [-3.322, 7.754, 14.808], [-1.147, 5.674, 14.89], [-5.542, 9.884, 14.823], [-7.635, 5.55, 14.836], [2.676, 3.094, 14.895], [0.509, 5.271, 14.934], [-4.196, 4.78, 14.846], [-8.485, 9.097, 14.905], [-6.754, 8.638, 14.869], [-2.451, 4.356, 14.897], [-5.422, 3.553, 14.869], [0.939, 3.544, 14.984], [-2.055, 2.713, 14.948], [0.107, 0.563, 14.96], [-0.322, 2.299, 14.976], [-9.787, 7.821, 14.919], [2.014, 3.788, 16.411], [-8.363, 6.329, 16.317], [-3.202, 5.1, 16.33], [-0.608, 1.282, 16.421], [-7.027, 7.592, 16.33], [-1.911, 6.394, 16.347], [-2.353, 1.67, 16.397], [-8.761, 8.075, 16.36], [-3.648, 6.825, 16.325], [-7.202, 10.317, 16.797], [-5.9, 5.232, 16.719], [-0.81, 3.978, 16.871], [1.745, 2.792, 17.766], [-4.835, 9.246, 17.723], [-3.523, 4.109, 17.671], [0.369, 1.568, 17.762], [-6.04, 7.882, 17.704], [-0.97, 6.711, 17.722], [-9.488, 8.728, 17.73], [-4.292, 7.551, 17.71], [-3.068, 2.394, 17.728], [2.648, 3.19, 19.24], [-7.588, 5.675, 19.132], [-2.522, 4.381, 19.108], [0.07, 0.56, 19.217], [-6.4, 6.972, 19.194], [-1.26, 5.603, 19.092], [-9.684, 7.83, 19.251], [-4.693, 6.491, 19.09], [0.484, 5.221, 19.159], [-8.434, 9.18, 19.068], [-3.374, 7.739, 19.241], [-2.068, 2.643, 19.174], [0.898, 3.564, 19.146], [-5.445, 9.998, 19.242], [-4.305, 4.812, 19.08], [-0.39, 2.291, 19.171], [-6.768, 8.754, 19.08], [-1.711, 7.311, 19.252], [-10.473, 8.534, 20.656], [-5.306, 7.242, 20.606], [-0.334, 5.997, 20.56], [-9.17, 9.767, 20.605], [-4.105, 8.61, 20.619], [-2.82, 3.391, 20.571], [0.63, 2.565, 20.598], [-5.855, 8.933, 20.616], [-4.507, 3.907, 20.598], [-8.087, 7.408, 21.611], [-2.936, 6.167, 21.525], [2.202, 4.825, 21.456], [-10.792, 7.541, 21.997], [-5.626, 6.312, 22.009], [-0.608, 5.008, 21.917], [-8.231, 10.087, 21.98], [-6.963, 5.053, 21.995], [-1.837, 3.673, 21.908], [-6.494, 9.664, 22.002], [-5.232, 4.563, 21.966], [-0.09, 3.282, 21.93]]}}], "notes_on_the_results": {"notes": ["the chemical potentials given are in the middle of the range that the two crystals allow; the search could add or remove atoms at those, as if from a reservoir, and the interface energy includes what that gained; had the two crystals been their only source, with pure elements left over, the same cells would give about 1.7 J/m², or less if those elements reacted in turn"]}, "run_times": ["structure search with the learned potential PET-MAD, 3 runs (124 to 210 atoms): 537 to 747 s each on 16 vCPUs (AMD EPYC, Intel Xeon).", "r²SCAN relaxation in our DFT code (210 atoms): 472 s on 16 vCPUs (AMD EPYC).", "r²SCAN single point in our DFT code (210 atoms): 417 s on 16 vCPUs (AMD EPYC)."]}